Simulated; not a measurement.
{"property": "adsorption energy", "adsorbate": "CH2", "adsorbate_name": "methylene", "adsorbate_formula": "CH2", "surface": "bare CoSi₂(111), ending in a Si–Co–Si trilayer", "series": ["Adsorption of CHx on bare CoSi₂(111), ending in a Si–Co–Si trilayer, changing the number of H", "Adsorption of CH2 on bare silicides and aluminides, changing the compound"], "definition": "The energy of the slab with one adsorbate, less those of the relaxed clean slab and the free adsorbate, so that a negative one means binding. It has no zero-point, thermal or spin–orbit term.", "method": "Plane-wave PAW DFT, with a dipole correction and Gaussian smearing of 0.2 eV, extrapolated to none. r²SCAN+rVV10 relaxed the slabs at a cutoff of 570 eV with a shifted 3×3 mesh. rev-vdW-DF2, vdW-DF2 and RPBE each relaxed the lowest structure and its references again, with no search of its own (so a looser form may be lower in it) and with the slab scaled to its own lattice, at 510 eV (570 for vdW-DF2). The free adsorbate is in a box, at Γ with 0.01 eV of smearing. The DFT code's cutoffs are the middle of a smooth edge, and its single points have its search for lower electronic states. The slab's runs have no spin, and that with the adsorbate was tested for a magnetic state.", "slab": "The slab was cut from the bulk crystal, with 3 Si–Co–Si trilayers. The lowest is held at the bulk's places. Its cell has 54 Si and 27 Co, and one adsorbate on one side, which is 0.91 per nm².", "search": "The learned potential PET-MAD with D3 and another learned potential proposed poses from 208 starts and 24 further moves. DFT took a few steps in 7 trials, and went on to relax 3. The search was for the whole molecule, and didn't look for its reactions, whose products may lie much lower. Starts were put in contact, so a barrier may lie between the gas and a structure here.", "known_errors": "This sort of face wasn't checked against measurements. On others r²SCAN+rVV10 mostly bound small adsorbates too strongly, with mean errors of 23% for atoms, radicals and CO on bare metals, 31% for other molecules there and 41% on bare conducting compounds. Against the RPA on its own structures, on Cu, Ru, Mo and TiN, r²SCAN+rVV10 bound molecules more strongly by 0.42 eV on average (44%, in 38 cases), and atoms and radicals by 0.45 eV (12%, in 17). rev-vdW-DF2 did so by 21% and 13%. In 70 random cases, two searches that were at least as thorough as this one differed by over 0.05 eV in five (by up to 1.2 eV, or about 50%), and in a sixth only one of them found a minimum with the molecule whole. So a lower structure is missed in a few per cent or more. In 25 cases, 1.3 to 2 times the area moved the energy by 0.02 eV on average (1%), and 0.19 at most. On ten metallic faces two more held layers moved CO's and O's energies by 0.06 eV on average (2%), and by 0.13 at most.", "adsorption_energy_eV": {"r²SCAN+rVV10": -4.35, "rev-vdW-DF2": -4.46, "vdW-DF2": -3.88, "RPBE": -3.98}, "agreement": "The 4 functionals agree on the sign. They span 0.58 eV, or 13% of r²SCAN+rVV10's value.", "in_r²SCAN+rVV10": {"geometry": {"about": "A bond here is a distance within 0.4 Å of the sum of two covalent radii, or 0.3 Å with H.", "binding": "Its C is bonded to 1 Co and 1 Si of the surface.", "bonds_to_the_surface": {"adsorbate C (which had bonds to 2 H) to surface Si": {"ang": [1.83], "bond_index_ICOBI": [1.03]}, "adsorbate C (which had bonds to 2 H) to surface Co": {"ang": [2.08], "bond_index_ICOBI": [0.42]}}, "height_of_its_lowest_C_over_the_outermost_Si_ang": 1.32, "its_most_changed_bonds_free_and_adsorbed_ang": {"C–H": [[1.078, 1.088], [1.078, 1.088]]}, "angles_free_and_adsorbed_deg": {"at its bonded C": [[134.1], [111.9]]}, "largest_move_in_the_slab_but_for_H_ang": {"Co": 0.15}, "shortest_distance_to_its_periodic_images_ang": 9.46}, "parts_of_the_energy_eV": {"straining_the_slab": 0.13, "straining_the_adsorbate": 0.2, "joining_the_two_in_those_shapes": -4.68}, "rVV10's_term_within_the_whole_eV": -0.14, "bader_charges_e": {"net_on_the_adsorbate's_atoms": -0.9, "at_its_closest_bonds_before_and_after": {"surface Si": [0.41, 1.16], "adsorbate C (which had bonds to 2 H)": [-0.17, -0.98], "surface Co": [-1.02, -0.71]}}, "dipole_of_the_free_adsorbate_debye": 0.57, "work_function_clean_and_covered_eV": [5.33, 5.13], "d_band_centre_of_the_clean_site_from_the_fermi_level_eV": {"Co": -1.27}, "moments_muB": {"free_adsorbate": 2.0, "clean_slab": 0.0, "slab_with_the_adsorbate": 0.0, "of_which_on_the_adsorbate_by_hirshfeld": 0.0}, "vibrations": {"about": "Harmonic and unscaled. The slab is fixed but for atoms bonded to the adsorbate (unless 6.5 or more times as heavy as their partner), so some modes are partly the slab's. The zero-point change is with all of it fixed. The adsorbed list has only modes with over 12% of their kinetic energy on the adsorbate. Modes against the surface are rough, and those under 100 cm⁻¹ aren't listed.", "free_per_cm": [3366, 3133, 1058], "adsorbed_per_cm": [3146, 3066, 1383, 851, 761, 758, 703, 373, 320, 213, 167, 123], "change_of_zero_point_energy_on_adsorption_eV": 0.21}, "other_relaxed_structures": [{"binding": "Its C is bonded to 2 Si of the surface. Within the slab 3 Co–Si bonds opened and 4 Co–Si bonds formed.", "closest_bonds": ["adsorbate C (which had bonds to 2 H) to surface Si, 1.94 Å", "adsorbate C (which had bonds to 2 H) to surface Si, 1.94 Å"], "energy_from_the_same_zero_eV": -4.24}, {"binding": "Its C is bonded to 2 Co and 2 Si of the surface; 1 of its H is bonded to 1 Co of the surface. It has gone into one of the slab's bonds. Within the slab 2 Si–Si and 1 Co–Si bonds opened.", "energy_from_the_same_zero_eV": -2.83}], "structure": {"about": "In Å, from the slab's nearest atom, with z along the outward normal.", "cell_ang": [[11.259, 0.0, 0.0], [-5.629, 9.75, 0.0], [0.0, 0.0, 25.0]], "adsorbate": ["C -1.11 0.64 1.30", "H -1.65 -0.09 1.90", "H -0.75 1.47 1.90"], "nearest_atoms_of_the_slab": ["Si 0.00 0.00 0.00", "Co -1.98 1.14 -0.52", "Si -3.87 0.01 0.01", "Si -1.94 3.34 0.01", "Si -0.08 2.18 -1.43", "Si -1.93 -1.02 -1.43", "Co 1.82 1.11 -0.74", "Co -0.05 -2.13 -0.74", "Si -1.93 -3.23 -0.05", "Si 1.83 3.29 -0.05", "Co -3.80 -2.13 -0.63", "Co -0.06 4.35 -0.63"]}}, "as_the_other_functionals_relaxed_it": {"rev-vdW-DF2": {"lattice_longer_by_percent": 0.8, "bond_from_its_C_to_Si_ang": 1.84}, "vdW-DF2": {"lattice_longer_by_percent": 3.1, "bond_from_its_C_to_Si_ang": 1.83}, "RPBE": {"lattice_longer_by_percent": 1.6, "bond_from_its_C_to_Si_ang": 1.85}}, "orbital_levels_from_the_vacuum_eV": {"about": "An empty level within 1.2 eV of the vacuum is left out.", "r²SCAN+rVV10": {"free_adsorbate": {"highest_filled": -6.16, "lowest_empty": -2.29}}}, "runs_below": "They are those on the slab with its adsorbate, and any that ran out of memory. The references' had like inputs, and are left out with their warnings. The first steps were stopped after six on purpose, which the DFT code can call a failure.", "run_times": ["relaxations with a learned potential, and not DFT (84 atoms): 20 s on one shared H100.", "search for poses with the learned potential PET-MAD-S 1.6.0 and D3 (84 atoms): 602 s on 16 vCPUs (AMD EPYC).", "r²SCAN+rVV10 first steps from several poses in the DFT code (84 atoms): 810 s on 8 vCPUs (AMD EPYC).", "run in the DFT code that needed more memory: 194 s on 8 vCPUs (AMD EPYC).", "r²SCAN+rVV10 first steps from several poses in the DFT code (84 atoms): 1,021 s on 16 vCPUs (Intel Xeon).", "r²SCAN+rVV10 relaxation (84 atoms): 367 s on 8 vCPUs (Intel Xeon).", "r²SCAN+rVV10 forces at displaced structures, for vibrations, in the DFT code (84 atoms): 2,676 s on 8 vCPUs (AMD EPYC).", "r²SCAN+rVV10 single point (84 atoms): 1,431 s on 16 vCPUs (Intel Xeon).", "r²SCAN+rVV10 single point, 2 runs (84 atoms): 222 to 298 s each on 8 vCPUs (AMD EPYC).", "rev-vdW-DF2 relaxation (84 atoms): 158 s on 8 vCPUs (AMD EPYC).", "rev-vdW-DF2 single point (84 atoms): 151 s on 8 vCPUs (AMD EPYC).", "vdW-DF2 relaxation (84 atoms): 812 s on 8 vCPUs (Intel Xeon).", "vdW-DF2 single point (84 atoms): 102 s on 8 vCPUs (AMD EPYC).", "RPBE relaxation (84 atoms): 148 s on 8 vCPUs (AMD EPYC).", "RPBE single point (84 atoms): 171 s on 8 vCPUs (Intel Xeon)."]}